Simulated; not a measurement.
{"material": "amorphous Sr₀.₉Ga₀.₁O₁.₀₅ on GaN", "family": "amorphous insulators on GaN and silicon carbide", "design": {"channel": "GaN", "host": "Sr", "guest": "Ga", "share": 0.1, "nitrogen": 0}, "what": "one cell of amorphous Sr₀.₉Ga₀.₁O₁.₀₅", "formula": "Ga6Sr49O58", "method": "Quenched from the melt with the learned potential PET-MAD, which also gave the vibrations, and relaxed with its cell in r²SCAN (our DFT code). The gap with vibrations is from one snapshot, so its difference from the gap at rest is noisy. A gap is at Γ. It passes over one filled level for every 20 anions, and up to as many empty ones that are spread over fewer than ten atoms. Our DFT code is version 0.2.0, and VASP is version 6.6.1, in our patched build r10. PET-MAD gives forces in two ways, as the gradient of its energy and by a quicker direct prediction, which needn't agree with it. This cell was quenched with the gradient, and the glasses in the method's own check against measurements with the direct forces. The optical permittivity is from r²SCAN in VASP.", "check_against_measurements": {"summary": "Barriers for holes were compared with 18 photoemission values from three groups, mostly of simple oxides on GaN. A change of insulator within one group's values was 0.63 eV off, against 1.03 eV for predicting no change, but among the metal oxides alone it was hardly better than predicting no change. Barriers for electrons failed the same check (1.6 eV off, no better than no change), and oxynitrides, the interface's own dipole and the other properties are unchecked.", "properties": {"barrier for holes": {"bar": "missed, with an error in a change of 0.63 eV, where 0.5 was allowed and predicting no change gives 1.03", "least_change_taken_as_resolved": "0.65 eV"}}, "failed": {"barrier for electrons": "an error in a change of 1.63 eV, against a bar of 0.50 and 1.60 for predicting no change"}}, "known_limit": "Against 12 measured cases on GaN and SiC, ten of this method's conduction edges were within about 0.8 eV, as often high as low. MgO's was about 3 eV too low, and that of an oxide of Al and Ti 1.5 eV too high. So a change in the barrier for electrons between insulators was no better than predicting none.", "caveats": ["By our own rule, a cell is partly crystallised if its cations' strongest Bragg peak is over half a perfect crystal's. Glassy ones have 0.15 to 0.4 of it, and some lie between.", "The hybrid's gaps of these glasses can miss those of real films by about 2 eV either way. Silica's is 9.9 eV against a measured 8.9 (Afanas'ev and Stesmans, 2000), and MgO's barriers on GaN are 2.3 eV for holes and 0.1 for electrons, against a measured 1.2 and 2.8 (Supardan and colleagues, 2019)."], "quench_ps": 13.8, "partly_crystallised": false, "density_g_cm3": 4.286, "optical_permittivity_zz": 3.232, "gap_ev": {"r2scan": 2.363, "hse06": 3.306, "dielectric_dependent_pbe0": 4.513, "dielectric_dependent_pbe0_with_vibrations": 4.726}, "cations": {"Ga": {"anions_around": 4.0, "median_bond_angstrom": 1.858}, "Sr": {"anions_around": 5.082, "median_bond_angstrom": 2.486}}, "largest_force_left_ev_angstrom": 0.04, "structure_from_learned_potential": {"lattice_angstrom": [[12.983, 0.0, 0.0], [0.0, 12.983, 0.0], [0.0, 0.0, 12.983]], "sites_fractional": [["Ga", 0.6614, 0.8658, 0.3299], ["Sr", 0.1436, 0.3572, 0.6404], ["O", 0.3675, 0.6224, 0.4527], ["O", 0.4149, 0.6479, 0.1425], ["O", 0.5429, 0.18, 0.7312], ["Sr", 0.1393, 0.9369, 0.442], ["Ga", 0.1153, 0.8907, 0.175], ["O", 0.1549, 0.4251, 0.9863], ["O", 0.0473, 0.9673, 0.2742], ["O", 0.7384, 0.6368, 0.7937], ["O", 0.4078, 0.3783, 0.0217], ["Sr", 0.8424, 0.8182, 0.0712], ["Sr", 0.3882, 0.2616, 0.6749], ["O", 0.8547, 0.1286, 0.4111], ["O", 0.7725, 0.3988, 0.633], ["O", 0.5765, 0.9527, 0.2544], ["Sr", 0.226, 0.427, 0.3672], ["Sr", 0.5566, 0.2791, 0.9573], ["O", 0.5141, 0.1597, 0.1034], ["Ga", 0.8546, 0.7207, 0.785], ["O", 0.8962, 0.4987, 0.0963], ["O", 0.6846, 0.1546, 0.9134], ["Sr", 0.9932, 0.4781, 0.3353], ["Sr", 0.9943, 0.872, 0.6676], ["Sr", 0.2491, 0.6968, 0.3109], ["Sr", 0.8756, 0.0331, 0.2369], ["O", 0.342, 0.1042, 0.5769], ["O", 0.1845, 0.6593, 0.9791], ["O", 0.0736, 0.4766, 0.5128], ["O", 0.0219, 0.9799, 0.8228], ["O", 0.1669, 0.8975, 0.6228], ["Sr", 0.1242, 0.1609, 0.2232], ["Sr", 0.546, 0.7813, 0.1377], ["O", 0.5204, 0.3957, 0.5917], ["O", 0.9448, 0.6848, 0.6755], ["O", 0.012, 0.4204, 0.7736], ["Sr", 0.7454, 0.6502, 0.2525], ["Sr", 0.2746, 0.5096, 0.0992], ["Sr", 0.3075, 0.7839, 0.0358], ["Sr", 0.0975, 0.826, 0.9098], ["O", 0.2369, 0.1681, 0.0684], ["O", 0.8039, 0.847, 0.7283], ["O", 0.6727, 0.8799, 0.4707], ["Sr", 0.9051, 0.2502, 0.7336], ["Ga", 0.3038, 0.1675, 0.4554], ["O", 0.4762, 0.8317, 0.6633], ["O", 0.2365, 0.627, 0.6846], ["Ga", 0.7813, 0.2377, 0.3593], ["Sr", 0.7688, 0.3908, 0.1805], ["Sr", 0.1667, 0.0681, 0.7012], ["Sr", 0.9241, 0.5018, 0.6393], ["O", 0.6494, 0.2531, 0.4174], ["Sr", 0.8149, 0.1776, 0.0406], ["O", 0.9275, 0.8892, 0.5006], ["O", 0.3041, 0.1364, 0.813], ["Sr", 0.6402, 0.5125, 0.6909], ["Sr", 0.623, 0.8052, 0.7663], ["Sr", 0.1712, 0.5377, 0.8335], ["O", 0.0488, 0.201, 0.6306], ["Sr", 0.0648, 0.0965, 0.9791], ["O", 0.9724, 0.1436, 0.1278], ["O", 0.2869, 0.3981, 0.7506], ["O", 0.9146, 0.7342, 0.9127], ["Sr", 0.3693, 0.2594, 0.1628], ["Sr", 0.3606, 0.5158, 0.6085], ["O", 0.6957, 0.6933, 0.0753], ["O", 0.7871, 0.8456, 0.2628], ["O", 0.6701, 0.4123, 0.019], ["O", 0.935, 0.2088, 0.9041], ["O", 0.5892, 0.7385, 0.3163], ["O", 0.6474, 0.6292, 0.5569], ["O", 0.6416, 0.494, 0.2752], ["O", 0.2506, 0.8624, 0.2247], ["O", 0.5999, 0.9763, 0.8236], ["Sr", 0.3883, 0.9871, 0.2247], ["Sr", 0.9882, 0.3773, 0.9623], ["O", 0.7524, 0.2022, 0.2219], ["Sr", 0.8406, 0.9995, 0.8489], ["Sr", 0.657, 0.2595, 0.6024], ["Sr", 0.7933, 0.0057, 0.5354], ["O", 0.4007, 0.1663, 0.3416], ["O", 0.0155, 0.7862, 0.1517], ["Sr", 0.7247, 0.4778, 0.4478], ["Sr", 0.5225, 0.755, 0.5038], ["O", 0.8478, 0.3622, 0.3628], ["O", 0.096, 0.3195, 0.3134], ["O", 0.4416, 0.9175, 0.0618], ["Sr", 0.4754, 0.3349, 0.413], ["O", 0.3915, 0.422, 0.2641], ["Sr", 0.2712, 0.2996, 0.9179], ["Sr", 0.1089, 0.6563, 0.5587], ["Sr", 0.5861, 0.1365, 0.2738], ["Sr", 0.6019, 0.0134, 0.0199], ["O", 0.304, 0.3122, 0.5011], ["O", 0.8591, 0.6182, 0.4013], ["Sr", 0.0216, 0.2177, 0.4479], ["O", 0.7617, 0.1126, 0.6974], ["Sr", 0.7978, 0.7395, 0.5374], ["O", 0.1212, 0.7552, 0.4128], ["Sr", 0.4781, 0.5832, 0.3159], ["Sr", 0.7716, 0.5681, 0.9696], ["Sr", 0.9591, 0.7905, 0.3401], ["Ga", 0.6482, 0.1059, 0.7873], ["O", 0.1509, 0.9377, 0.0456], ["O", 0.7943, 0.9885, 0.0361], ["O", 0.1812, 0.1172, 0.4078], ["O", 0.2807, 0.8716, 0.8655], ["Sr", 0.4365, 0.0133, 0.7115], ["Sr", 0.528, 0.4907, 0.107], ["O", 0.1524, 0.5562, 0.239], ["Sr", 0.3127, 0.0247, 0.9642], ["Sr", 0.0477, 0.6128, 0.0935], ["Sr", 0.2981, 0.7958, 0.7037]]}, "structure_after_r2scan": {"lattice_angstrom": [[12.986, -0.081, 0.318], [-0.081, 13.096, 0.036], [0.318, 0.036, 12.856]], "sites_fractional": [["Ga", 0.6575, 0.8669, 0.3293], ["Sr", 0.1434, 0.3523, 0.6377], ["O", 0.3197, 0.5962, 0.4441], ["O", 0.4065, 0.6522, 0.1481], ["O", 0.5453, 0.1893, 0.74], ["Sr", 0.1569, 0.9291, 0.4268], ["Ga", 0.1134, 0.8961, 0.1757], ["O", 0.1562, 0.4184, 0.9827], ["O", 0.0445, 0.9716, 0.2774], ["O", 0.7345, 0.6417, 0.7976], ["O", 0.4104, 0.3798, 0.0158], ["Sr", 0.841, 0.819, 0.0727], ["Sr", 0.3908, 0.2598, 0.6705], ["O", 0.8545, 0.131, 0.4078], ["O", 0.7705, 0.4091, 0.6383], ["O", 0.5739, 0.9506, 0.2532], ["Sr", 0.2268, 0.4264, 0.3694], ["Sr", 0.5636, 0.2814, 0.956], ["O", 0.517, 0.1592, 0.1042], ["Ga", 0.8547, 0.7228, 0.7919], ["O", 0.8929, 0.4918, 0.0905], ["O", 0.6934, 0.1582, 0.9119], ["Sr", 0.9909, 0.4686, 0.3425], ["Sr", 0.0003, 0.8663, 0.6599], ["Sr", 0.236, 0.6924, 0.2916], ["Sr", 0.8761, 0.0331, 0.2366], ["O", 0.3506, 0.1037, 0.5725], ["O", 0.1874, 0.6547, 0.9833], ["O", 0.076, 0.4767, 0.5171], ["O", 0.0289, 0.9718, 0.8203], ["O", 0.1771, 0.893, 0.612], ["Sr", 0.1235, 0.1612, 0.218], ["Sr", 0.5418, 0.7833, 0.1411], ["O", 0.5271, 0.4009, 0.5847], ["O", 0.9435, 0.6873, 0.6774], ["O", 0.0115, 0.4187, 0.7747], ["Sr", 0.7355, 0.6504, 0.2606], ["Sr", 0.2685, 0.5076, 0.0927], ["Sr", 0.306, 0.7859, 0.0351], ["Sr", 0.0963, 0.8252, 0.9157], ["O", 0.2451, 0.1683, 0.0677], ["O", 0.8069, 0.8496, 0.7416], ["O", 0.6704, 0.8812, 0.4708], ["Sr", 0.9041, 0.2547, 0.7324], ["Ga", 0.3122, 0.1677, 0.4517], ["O", 0.4808, 0.8396, 0.6717], ["O", 0.2516, 0.6273, 0.6901], ["Ga", 0.7817, 0.2388, 0.3585], ["Sr", 0.7583, 0.3934, 0.1837], ["Sr", 0.1707, 0.0633, 0.6935], ["Sr", 0.9281, 0.5081, 0.6429], ["O", 0.647, 0.2448, 0.4194], ["Sr", 0.8193, 0.1742, 0.0403], ["O", 0.9185, 0.889, 0.5036], ["O", 0.2987, 0.134, 0.8094], ["Sr", 0.636, 0.5163, 0.7032], ["Sr", 0.6223, 0.8118, 0.7772], ["Sr", 0.171, 0.5345, 0.8326], ["O", 0.0512, 0.1949, 0.631], ["Sr", 0.0731, 0.0961, 0.968], ["O", 0.9773, 0.1404, 0.1206], ["O", 0.2855, 0.3949, 0.745], ["O", 0.9153, 0.7224, 0.9188], ["Sr", 0.373, 0.2609, 0.1625], ["Sr", 0.3649, 0.509, 0.6083], ["O", 0.6934, 0.6924, 0.0823], ["O", 0.7848, 0.8451, 0.2617], ["O", 0.6658, 0.4169, 0.0216], ["O", 0.9408, 0.2011, 0.8971], ["O", 0.5799, 0.7411, 0.322], ["O", 0.6366, 0.6358, 0.5684], ["O", 0.6264, 0.4944, 0.2868], ["O", 0.246, 0.8702, 0.2283], ["O", 0.5956, 0.9844, 0.8247], ["Sr", 0.3868, 0.9955, 0.2204], ["Sr", 0.9887, 0.3708, 0.964], ["O", 0.7557, 0.2039, 0.2203], ["Sr", 0.8482, 0.0078, 0.8442], ["Sr", 0.661, 0.266, 0.6028], ["Sr", 0.789, 0.0074, 0.5348], ["O", 0.41, 0.1715, 0.3362], ["O", 0.0181, 0.7888, 0.1501], ["Sr", 0.716, 0.4831, 0.4572], ["Sr", 0.5281, 0.7651, 0.5124], ["O", 0.8335, 0.3688, 0.3609], ["O", 0.0933, 0.3124, 0.3226], ["O", 0.4428, 0.917, 0.0599], ["Sr", 0.4846, 0.34, 0.4036], ["O", 0.3919, 0.4248, 0.2577], ["Sr", 0.2766, 0.2979, 0.9156], ["Sr", 0.1434, 0.6481, 0.5461], ["Sr", 0.5887, 0.1325, 0.2758], ["Sr", 0.6046, 0.0159, 0.02], ["O", 0.3082, 0.3095, 0.4987], ["O", 0.8487, 0.6204, 0.4054], ["Sr", 0.0295, 0.1929, 0.449], ["O", 0.7634, 0.1184, 0.6926], ["Sr", 0.7968, 0.7387, 0.5484], ["O", 0.1141, 0.7538, 0.407], ["Sr", 0.463, 0.5878, 0.3214], ["Sr", 0.7732, 0.5691, 0.9712], ["Sr", 0.9534, 0.7912, 0.3446], ["Ga", 0.6504, 0.1115, 0.788], ["O", 0.1532, 0.9423, 0.0448], ["O", 0.7951, 0.9874, 0.0324], ["O", 0.1957, 0.1108, 0.4001], ["O", 0.2809, 0.872, 0.8681], ["Sr", 0.4401, 0.0176, 0.712], ["Sr", 0.5206, 0.4936, 0.1096], ["O", 0.1416, 0.5488, 0.234], ["Sr", 0.3171, 0.0251, 0.9624], ["Sr", 0.0387, 0.6122, 0.0931], ["Sr", 0.3012, 0.7986, 0.7063]]}, "run_times": ["r²SCAN and HSE06 on the channel's crystal in our DFT code (4 atoms): 11 s on 16 vCPUs (Intel Xeon).", "melt and quench of the insulator on the channel with PET-MAD, 10 runs (290 atoms): 1,496 to 3,274 s each on 16 vCPUs (AMD EPYC).", "r²SCAN relaxation of the stack in our DFT code, 10 runs (380 atoms): 614 to 1,552 s each on 16 vCPUs (Intel Xeon).", "melt, quench and vibrations of the glass with PET-MAD, on its energy's gradient, 6 runs (113 atoms): 4,533 to 4,594 s each on 4 vCPUs (AMD EPYC).", "r²SCAN relaxation of the glass in our DFT code, 6 runs (113 atoms): 132 to 461 s each on 16 vCPUs (AMD EPYC).", "levels of the glass in our DFT code, once with HSE06 and twice with dielectric-dependent PBE0, 6 runs (113 atoms): 362 to 611 s each on 16 vCPUs (AMD EPYC)."]}